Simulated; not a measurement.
{"material": "amorphous Al₇₈Si₂₂ oxynitride with 8% N", "family": "silicate glasses and oxynitrides", "design": {"base": "Al", "second": "Si", "second_percent": 22, "third": null, "third_percent": 0, "fourth": null, "fourth_percent": 0, "nitrogen": 8}, "nominal_atomic_percent": {"Al": 30.61, "N": 4.86, "O": 55.89, "Si": 8.63}, "method": "One cell of this glass, which learned potentials quenched from the melt and DFT then relaxed. One cell's values scatter about the glass's. Springs kept the hot anions from pairing. So fast a quench leaves more disorder than a real glass has, and the composition may really crystallise or unmix. VASP then calculated the cells in r²SCAN+rVV10 at one k-point, without spin. A cell counts as relaxed if no force is over 0.15 eV/Å. A learned potential proposes how the ions follow a strain or a field, and directions in which it slides are pinned. That can leave one cell's modulus a fifth too high. The moduli are Voigt's averages, an upper bound. Neighbours are counted within 1.32 times the cation's usual distance to its three nearest anions, and their means are over the cations. The mean bond length averages each kind of bond's median. The formation energy is from the elements' crystals and molecules, whose runs had their own cutoff and k-meshes, with no correction. The electrons' responses are plain r²SCAN's. The spectrum is of independent electrons on a finer mesh, with the empty bands raised by HSE06's shift. Tauc's line is fitted where α is 30,000 to 200,000 per cm, and no gap is given where it ends well below the cells' lowest transitions. The index is at 633 nm, from ε∞ in a finite field, with that spectrum's dispersion.", "check_against_measurements": {"summary": "Against measurements on dense films and bulk glasses of oxides and oxynitrides, this method's mean error, and its root-mean-square error in a change, were: density 1% low and 5% (45 cases); Young's modulus 18% low and 21% (29 cases); index 1% high and 3% (34 cases); dielectric constant κ 3% low and 37% (76 cases); Tauc gap 13% low and 23% (31 cases, and 1 with no value). Over amorphous materials of all sorts, they were 1% high and 2% for 50 bond lengths, and 1% high and 13% for 53 coordination numbers. No formation energy or thermal conductivity was compared.", "properties": {"density": {"bar": "met", "least_change_taken_as_resolved": "12%"}, "Young's modulus": {"bar": "missed, with an error in a change of 21% (23% among films), against a bar of 11% and 64% for predicting no change", "least_change_taken_as_resolved": "26%"}, "refractive index": {"bar": "missed, with an error in a change of 4.1% among films, against a bar of 3.5% and 19% for predicting no change", "least_change_taken_as_resolved": "7%"}, "dielectric constant κ": {"bar": "missed, with an error in a change of 37% (45% among films), against a bar of 15% and 90% for predicting no change", "least_change_taken_as_resolved": "57%"}, "Tauc gap": {"bar": "missed, with an error in a change of 23%, against a bar of 9% and 39% for predicting no change", "least_change_taken_as_resolved": "26%"}, "mean bond length": {"bar": "missed, with an error in a change of 2.7% among films, against a bar of 2% and 22% for predicting no change", "least_change_taken_as_resolved": "4%"}, "mean coordination number": {"bar": "missed, with an error in a change of 13% (15% among films), against a bar of 10% and 69% for predicting no change", "least_change_taken_as_resolved": "17%"}}}, "atoms_in_the_cell": {"Al": 31, "N": 5, "O": 57, "Si": 9}, "density_g_per_cm3": 3.011, "youngs_modulus_gpa": 136.254, "mean_coordination": 4.475, "mean_bond_length_angstrom": 1.788, "formation_energy_ev_per_atom": -2.951, "bulk_modulus_gpa": 97.42, "shear_modulus_gpa": 53.775, "failures": [], "structure_from_the_learned_potential": {"cubic_cell_side_angstrom": 10.475, "positions_angstrom": {"Al": [[8.59, 2.875, 1.722], [1.896, 5.57, 5.122], [1.655, 4.561, 7.912], [4.705, 5.75, 7.246], [2.861, 2.437, 6.261], [7.493, 5.662, 8.936], [3.557, 7.13, 0.876], [2.066, 9.808, 0.709], [4.136, 9.381, 2.802], [0.545, 1.562, 7.876], [0.664, 4.599, 0.534], [9.113, 2.291, 5.24], [0.788, 7.138, 1.868], [9.879, 6.68, 6.68], [0.554, 8.623, 4.628], [6.055, 2.564, 6.152], [3.376, 7.781, 5.975], [5.518, 1.991, 3.051], [6.624, 7.632, 6.516], [4.175, 5.133, 9.66], [1.295, 2.09, 1.18], [6.9, 0.76, 0.883], [3.543, 4.685, 1.997], [7.512, 5.182, 5.804], [4.489, 4.455, 4.908], [5.208, 2.115, 8.759], [8.806, 7.298, 4.13], [1.534, 7.189, 9.144], [9.677, 8.125, 9.799], [5.982, 6.456, 3.291], [7.004, 8.635, 2.408]], "N": [[7.837, 3.385, 6.007], [5.453, 1.227, 10.339], [7.725, 6.824, 2.538], [0.837, 8.055, 0.276], [3.094, 1.08, 5.044]], "O": [[2.409, 6.363, 2.027], [10.314, 3.165, 1.123], [7.336, 9.588, 1.09], [8.305, 6.711, 10.224], [4.109, 9.051, 4.832], [2.174, 3.871, 1.12], [3.561, 8.824, 1.166], [4.985, 7.487, 7.039], [5.386, 2.91, 4.529], [10.292, 7.34, 8.322], [1.338, 0.171, 7.247], [4.707, 5.23, 3.35], [5.346, 7.983, 2.718], [3.923, 10.09, 7.186], [2.802, 1.281, 0.71], [0.65, 10.334, 4.544], [9.347, 9.804, 9.581], [3.368, 4.944, 8.017], [3.658, 6.047, 5.629], [7.895, 4.439, 1.167], [4.409, 2.949, 1.968], [9.678, 8.094, 5.617], [1.863, 7.473, 4.931], [9.061, 5.799, 5.172], [7.07, 2.011, 2.244], [3.174, 6.737, 9.696], [4.573, 5.61, 0.865], [7.281, 9.187, 6.606], [2.318, 8.117, 7.503], [1.002, 5.224, 9.401], [6.648, 6.624, 4.971], [1.031, 4.772, 3.746], [10.309, 7.824, 3.185], [1.41, 2.072, 3.074], [8.397, 4.185, 8.682], [5.864, 0.525, 5.513], [5.736, 5.509, 8.824], [7.767, 6.422, 7.301], [2.866, 3.877, 5.265], [1.73, 2.844, 7.592], [2.454, 9.838, 9.465], [6.762, 2.2, 7.923], [8.372, 0.769, 5.079], [0.884, 5.539, 6.635], [7.567, 9.024, 4.05], [2.462, 10.102, 2.792], [9.389, 1.938, 7.386], [8.541, 1.461, 0.425], [10.115, 5.815, 1.393], [0.379, 2.649, 5.332], [5.693, 4.631, 6.264], [0.359, 1.64, 9.587], [5.186, 0.298, 2.793], [4.468, 2.29, 7.111], [9.351, 2.983, 3.456], [4.174, 3.277, 9.796], [0.484, 0.348, 1.127]], "Si": [[8.446, 5.928, 1.271], [4.193, 2.105, 0.548], [9.849, 0.613, 10.388], [7.338, 10.096, 5.295], [4.258, 0.017, 5.635], [0.473, 3.273, 3.844], [1.89, 0.646, 3.924], [8.191, 2.974, 7.657], [2.472, 9.725, 7.909]]}}, "structure_relaxed_by_dft": {"cubic_cell_side_angstrom": 10.454, "positions_angstrom": {"Al": [[8.565, 2.873, 1.719], [1.889, 5.561, 5.108], [1.647, 4.546, 7.896], [4.695, 5.737, 7.236], [2.846, 2.427, 6.24], [7.477, 5.655, 8.928], [3.571, 7.118, 0.876], [2.055, 9.784, 0.706], [4.119, 9.353, 2.793], [0.551, 1.548, 7.874], [0.663, 4.592, 0.541], [9.105, 2.281, 5.237], [0.787, 7.137, 1.867], [9.856, 6.669, 6.669], [0.548, 8.612, 4.626], [6.041, 2.59, 6.156], [3.374, 7.761, 5.966], [5.511, 1.975, 3.053], [6.613, 7.621, 6.516], [4.161, 5.114, 9.64], [1.29, 2.088, 1.163], [6.892, 0.757, 0.868], [3.543, 4.67, 1.997], [7.503, 5.172, 5.796], [4.478, 4.448, 4.899], [5.187, 2.096, 8.739], [8.78, 7.297, 4.128], [1.53, 7.175, 9.126], [9.653, 8.123, 9.777], [5.971, 6.443, 3.291], [6.983, 8.627, 2.399]], "N": [[7.837, 3.379, 6.005], [5.444, 1.215, 10.317], [7.705, 6.816, 2.535], [0.835, 8.053, 0.272], [3.087, 1.076, 5.014]], "O": [[2.409, 6.36, 2.022], [10.29, 3.166, 1.139], [7.354, 9.568, 1.079], [8.283, 6.711, 10.207], [4.096, 9.023, 4.807], [2.175, 3.865, 1.116], [3.561, 8.812, 1.153], [4.97, 7.472, 7.022], [5.39, 2.911, 4.52], [10.267, 7.323, 8.31], [1.329, 0.157, 7.229], [4.704, 5.217, 3.342], [5.33, 7.96, 2.7], [3.916, 10.059, 7.157], [2.795, 1.267, 0.721], [0.63, 10.323, 4.531], [9.341, 9.804, 9.531], [3.354, 4.932, 7.997], [3.649, 6.027, 5.616], [7.874, 4.434, 1.153], [4.403, 2.935, 1.972], [9.654, 8.09, 5.617], [1.854, 7.461, 4.932], [9.043, 5.795, 5.156], [7.058, 1.997, 2.238], [3.167, 6.721, 9.682], [4.572, 5.592, 0.864], [7.266, 9.177, 6.605], [2.316, 8.087, 7.501], [0.999, 5.212, 9.386], [6.631, 6.612, 4.968], [1.029, 4.773, 3.728], [10.286, 7.82, 3.18], [1.401, 2.066, 3.057], [8.393, 4.183, 8.673], [5.854, 0.52, 5.494], [5.722, 5.498, 8.808], [7.754, 6.402, 7.288], [2.855, 3.862, 5.241], [1.724, 2.831, 7.572], [2.465, 9.845, 9.447], [6.74, 2.21, 7.916], [8.364, 0.765, 5.059], [0.874, 5.52, 6.621], [7.551, 8.994, 4.045], [2.438, 10.059, 2.78], [9.377, 1.921, 7.388], [8.521, 1.477, 0.406], [10.094, 5.81, 1.395], [0.387, 2.644, 5.316], [5.683, 4.611, 6.26], [0.386, 1.653, 9.591], [5.176, 0.285, 2.796], [4.451, 2.274, 7.091], [9.319, 2.981, 3.45], [4.157, 3.264, 9.771], [0.47, 0.347, 1.136]], "Si": [[8.425, 5.924, 1.273], [4.185, 2.09, 0.548], [9.83, 0.619, 10.368], [7.326, 10.079, 5.287], [4.251, 0.014, 5.607], [0.468, 3.272, 3.823], [1.875, 0.643, 3.906], [8.181, 2.964, 7.652], [2.473, 9.697, 7.895]]}}, "run_times": ["melt and quench on the learned potential PET-MAD-S 1.6 (with VASP's single points, to correct its pressure), 6 runs (99 to 102 atoms): 4,048 to 7,475 s each on 4 vCPUs (AMD EPYC, Intel Xeon).", "r²SCAN+rVV10 relaxation in VASP, 6 runs (99 to 102 atoms): 218 to 941 s each on 16 vCPUs (AMD EPYC, Intel Xeon).", "r²SCAN response to a field in VASP, 4 runs (99 to 102 atoms): 469 to 725 s each on 16 vCPUs (AMD EPYC, Intel Xeon).", "r²SCAN+rVV10 force constants in VASP, 4 runs (99 to 102 atoms): 340 to 889 s each on 16 vCPUs (AMD EPYC, Intel Xeon).", "r²SCAN+rVV10 elastic constants in VASP, 6 runs (99 to 102 atoms): 591 to 1,077 s each on 16 vCPUs (AMD EPYC, Intel Xeon).", "HSE06 levels in VASP, 4 runs (99 to 102 atoms): 75 to 193 s each on 16 vCPUs (AMD EPYC).", "r²SCAN optical spectrum in VASP, 4 runs (99 to 102 atoms): 451 to 586 s each on 16 vCPUs (AMD EPYC, Intel Xeon)."]}